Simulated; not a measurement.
{"formula": "C10H8ClMnN3O2", "space_group": "P-1", "property": "relaxed structure and formation energy", "method": {"name": "r²SCAN+rVV10", "program": "dft", "known_error": "On molecular and organic crystals with hydrogen in our tests, none with a Hubbard U, it put 14 formation energies 0.1 eV per atom below their measured enthalpies, and made volumes 5% too small, on average. Its competing phases and elements may have used one too. Put on one zero, their energies agreed within 0.13 meV per atom in nine of ten, but about one magnetic run in fifty ended in another state."}, "notes": ["The hull is built from a list of measured and predicted phases of these elements, in the same method. Most of those were relaxed by a learned potential and then loosely by DFT, which in a few left the potential's cell as it was.", "In our tests the cohesive energies of 22 transition metals missed by 0.4 eV per atom on average, and a compound carries its elements' errors in proportion.", "The formation energy leaves out zero-point energy, which matters with so much hydrogen.", "An organic compound can lie far above the hull and still keep, since its bonds change only over high barriers.", "The groups are judged by their atoms' distances, and leave out bonds to metals.", "A label such as C1 counts that element's sites, in the structure's order.", "Our list of phases has no other structure of this formula, so none was compared.", "Without a U, the gap in r²SCAN+rVV10 of a compound with moments on an open d shell can be several times too narrow.", "r²SCAN+rVV10 can choose the wrong magnetic order, or give one to a crystal that really has none."], "structure": {"cell": {"a": 7.767, "b": 8.437, "c": 9.013, "alpha": 91.5, "beta": 103.46, "gamma": 109.88}, "sites": [["Mn", "2i", 0.057, 0.1976, 0.118], ["C", "2i", 0.0596, 0.2264, 0.4605], ["C", "2i", 0.092, 0.7184, 0.6183], ["C", "2i", 0.1057, 0.2237, 0.6188], ["C", "2i", 0.22, 0.6639, 0.5637], ["C", "2i", 0.2297, 0.4774, 0.0249], ["C", "2i", 0.2566, 0.175, 0.6858], ["C", "2i", 0.2995, 0.1327, 0.4363], ["C", "2i", 0.3306, 0.6287, 0.6929], ["C", "2i", 0.3388, 0.6431, 0.9725], ["C", "2i", 0.357, 0.1303, 0.5935], ["O", "2i", 0.0826, 0.371, 0.9368], ["O", "2i", 0.297, 0.4525, 0.1599], ["N", "2i", 0.1231, 0.7163, 0.7708], ["N", "2i", 0.1541, 0.1791, 0.3701], ["N", "2i", 0.2686, 0.6623, 0.8139], ["H", "2i", 0.0276, 0.2614, 0.6892], ["H", "2i", 0.23, 0.6494, 0.447], ["H", "2i", 0.2928, 0.1694, 0.8086], ["H", "2i", 0.3369, 0.7484, 0.0446], ["H", "2i", 0.37, 0.096, 0.3583], ["H", "2i", 0.4476, 0.5836, 0.7098], ["H", "2i", 0.4767, 0.0929, 0.6423], ["H", "2i", 0.4859, 0.6533, 0.9893], ["Cl", "2i", 0.2379, 0.0241, 0.055]], "relaxed_in": "r²SCAN+rVV10", "before_relaxation": {"source": "a measured one from the Crystallography Open Database", "space_group": "P-1", "cell": {"a": 7.907, "b": 8.709, "c": 9.119, "alpha": 91.47, "beta": 103.46, "gamma": 109.95}, "sites": [["Mn", "2i", 0.0609, 0.1991, 0.1117], ["C", "2i", 0.0616, 0.2267, 0.4529], ["C", "2i", 0.086, 0.7186, 0.6235], ["C", "2i", 0.1105, 0.2254, 0.6125], ["C", "2i", 0.2121, 0.6687, 0.5712], ["C", "2i", 0.2271, 0.4732, 0.02], ["C", "2i", 0.2563, 0.1757, 0.6732], ["C", "2i", 0.2921, 0.1288, 0.4287], ["C", "2i", 0.3206, 0.631, 0.6968], ["C", "2i", 0.3298, 0.6413, 0.9751], ["C", "2i", 0.3501, 0.1282, 0.5823], ["O", "2i", 0.0847, 0.3721, 0.9327], ["O", "2i", 0.2993, 0.4453, 0.1505], ["N", "2i", 0.1156, 0.7137, 0.7761], ["N", "2i", 0.1526, 0.1778, 0.3628], ["N", "2i", 0.26, 0.6614, 0.817], ["H", "2i", 0.0462, 0.257, 0.6736], ["H", "2i", 0.2218, 0.6619, 0.4718], ["H", "2i", 0.2923, 0.1741, 0.7776], ["H", "2i", 0.3194, 0.7263, 0.0395], ["H", "2i", 0.3531, 0.0933, 0.3669], ["H", "2i", 0.4168, 0.5921, 0.6982], ["H", "2i", 0.4504, 0.0964, 0.624], ["H", "2i", 0.4608, 0.657, 0.9937], ["Cl", "2i", 0.2332, 0.0231, 0.0474]]}}, "values": {"formation_energy_eV_per_atom": -0.292, "energy_above_hull_meV_per_atom": 226, "cohesive_energy_eV_per_atom": 5.12, "band_gap_eV": 1.94, "gap_is_direct": false, "least_direct_gap_eV": 1.96, "density_g_per_cm3": 1.81, "volume_Å3_per_atom": 10.73, "magnetic_order": "antiferromagnetic", "kind_of_order_is_decided_in_this_method": true, "net_moment_μB_per_formula_unit": 0.0, "covalent_groups_of_non_metals_per_formula_unit": {"C10H8N3O2": 1}, "dimensions_of_bonding": 1, "is_polar": false, "nearest_neighbours_Å": {"C–H": 1.08, "C–O": 1.26, "C–N": 1.34, "N–N": 1.34, "Mn–N": 2.19, "Mn–Cl": 2.48}, "neighbours": {"Mn": "2 N at 2.19 and 2.25 Å, 2 O at 2.22 and 2.27 Å and 2 Cl at 2.48 and 2.54 Å", "C1 and C2": "1 N at 1.34 to 1.35 Å and 2 C at 1.39 to 1.45 Å", "C3, C4, C6 and C10": "1 H at 1.08 Å and 2 C at 1.38 to 1.40 Å (C–C–C 105 to 119°)", "C5": "2 O at 1.26 Å (122° apart) and 1 C at 1.52 Å", "C7 and C8": "1 H at 1.08 Å, 1 N at 1.34 to 1.35 Å and 1 C at 1.38 to 1.39 Å (N–C–C 107 to 123°)", "C9": "2 H at 1.09 Å (108° apart), 1 N at 1.44 Å and 1 C at 1.52 Å (N–C–C 115°)", "O1 and O2": "1 C at 1.26 Å and 1 Mn at 2.22 to 2.27 Å (C–O–Mn 88 to 90°)", "N1": "1 N at 1.34 Å, 1 C at 1.34 Å (N–N–C 106°) and 1 Mn at 2.19 Å", "N2": "2 C at 1.34 and 1.35 Å (119° apart) and 1 Mn at 2.25 Å", "N3": "1 N at 1.34 Å and 2 C at 1.35 and 1.44 Å", "H1, H2, H3, H4, H5, H6, H7 and H8": "1 C at 1.08 to 1.09 Å", "Cl": "2 Mn at 2.48 and 2.54 Å (93° apart)"}, "shortest_distances_of_other_pairs_Å": {"Mn–C": 2.56, "Mn–Mn": 3.63}, "lowest_mixture_of_other_formulas": [{"formula": "C", "share_of_atoms": 0.367}, {"formula": "NH4Cl", "space_group": "P-43m", "share_of_atoms": 0.24, "formation_energy_eV_per_atom": -0.706, "structure_is_from": "the Materials Project"}, {"formula": "NH4CH2O2N", "space_group": "Ibam", "share_of_atoms": 0.147, "formation_energy_eV_per_atom": -0.731, "structure_is_from": "the Materials Project"}, {"formula": "C3H6N6", "space_group": "P2_1/c", "share_of_atoms": 0.1, "formation_energy_eV_per_atom": -0.23}, {"formula": "Mn3O4", "space_group": "I4_1/amd", "share_of_atoms": 0.093, "formation_energy_eV_per_atom": -2.125}, {"formula": "NH3", "space_group": "P2_13", "share_of_atoms": 0.053, "formation_energy_eV_per_atom": -0.365, "structure_is_from": "the Materials Project"}], "energy_above_that_mixture_meV_per_atom": 226}, "measured": ["Measured at 291 K: a = 7.907 Å, b = 8.709 Å, c = 9.119 Å, α = 91.47°, β = 103.46° and γ = 109.95° (Inorganica Chimica Acta, 2012; COD 1512436). The relaxed volume is 5.9% smaller. In the measured cell, the relaxed fractional coordinates put every atom but H within 0.12 Å of its measured place, and every H within 0.29 Å. A measured place of H is often rough, above all where it was found with X-rays, which hardly see H and put it too near the atom that it is bonded to."], "notes_on_the_results": {"notes": ["DFT reaches this structure both by itself and after a learned potential has taken the relaxation's first steps. No distortion of lower symmetry was looked for, except any that an order of spins or orbitals brings, so the crystal may be unstable against one.", "The lowest orders that were compared lie within 1 meV per magnetic atom of each other, so in this method the crystal would order only below about 10 K, if at all, unless other pairs of spins couple more strongly.", "Its volume ends 6% smaller than in the measured structure from which it began. The calculation leaves out thermal and zero-point expansion.", "Through its 2 O, 2 N and 2 Cl, Mn shares an edge with 1 Mn. That count leaves out C.", "The strongest bonds, judged by their lengths, form chains, and the shortest contact between those is O–H at 2.18 Å. Between atoms other than H it is C–O at 3.16 Å.", "The formation energy is relative to antiferromagnetic δ-Mn (lower in r²SCAN+rVV10 than its usual form), graphite, O₂ molecules, N₂ molecules, H₂ molecules and Cl₂ molecules.", "The band gap is indirect, from the zone-boundary point k = (0.5, 0, −0.5) to the zone-boundary point k = (0, 0.5, −0.5). The least direct gap lies at the zone-boundary point k = (0, 0.5, −0.5). Here k is in the reciprocal axes of the conventional cell."]}, "run_times": {"relaxation_and_ground_state": ["The learned potential PET-OMat, first guess at the structure, which DFT may not use (50 atoms): 16 s on 4 vCPUs (Intel Xeon).", "r²SCAN+rVV10 single point, 24 runs (spin-polarised): from 8 s (50 atoms, 18 k-points, light settings) to 21 s (100 atoms, 12 k-points, light settings) on 16 vCPUs (AMD EPYC), summing to 5.9 min.", "r²SCAN+rVV10 relaxation, 5 runs (50 atoms, spin-polarised): from 20 s (18 k-points, 2 steps) to 3.1 min (80 k-points, 9 steps) on 16 vCPUs (AMD EPYC), summing to 6.0 min.", "r²SCAN+rVV10 single point with band energies, 2 runs (50 atoms, 80 k-points, spin-polarised): 2.0 min (bands at 54 k-points) and 2.4 min (bands at 107 k-points) on 16 vCPUs (AMD EPYC).", "Together these used 4.4 vCPU-hours."]}}